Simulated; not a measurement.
{"formula": "KLiMnI4", "space_group": "I-4", "property": "altermagnetism and spin splitting", "method": {"name": "r²SCAN+U+rVV10 (U = 1.7 eV on Mn)", "program": "dft", "known_error": "Its classing of a given order agreed with a second analysis for all 137 antiferromagnets in our tests, so it is as sure as the calculated order and structure."}, "notes": ["These values belong to the calculated collinear order, which may well not be the real one, and another order would have others.", "In the calculated order, spins are opposed in half of the Mn–Mn pairs at 7.11 Å and in all at 7.75 Å. The real crystal's pattern can be another.", "The values leave out spin–orbit coupling.", "The remaining notes are on the crystal's structure and ground state.", "In our tests on five chlorides and bromides, the gap in r²SCAN with a U was up to 1.5 eV too narrow.", "With spin–orbit coupling a gap in r²SCAN+U+rVV10 is usually too narrow, so it needn't be nearer the real one than the gap without.", "r²SCAN+U+rVV10 can choose the wrong magnetic order, or give one to a crystal that really has none."], "caution": "The crystal's structure or ground state is in some doubt; see the notes after the results.", "structure": {"cell": {"a": 7.753, "c": 9.063}, "sites": [["K", "2a", 0, 0, 0], ["Li", "2b", 0, 0, 0.5], ["Mn", "2c", 0, 0.5, 0.25], ["I", "8g", 0.1984, 0.2254, 0.3436]], "relaxed_in": "r²SCAN+U+rVV10 (U = 1.7 eV on Mn)", "starting_structure": "a calculated one from the Alexandria database"}, "values": {"is_altermagnet": false, "largest_spin_moment_within_a_sphere_μB": 4.56}, "ground_state": {"method": "r²SCAN+U+rVV10", "program": "dft", "energy_above_hull_meV_per_atom": 58, "magnetic_order": "antiferromagnetic"}, "notes_on_the_results": {"notes": ["It isn't an altermagnet, since a translation takes one spin's atoms to the other's, which makes the two spins' bands the same at every k-point. None of the orders that were searched is one.", "The remaining notes are on the crystal's structure and ground state.", "The crystal's relaxation moved far from the starting structure.", "The spins lie 7.1 Å or more apart and hardly couple, so they would be paramagnetic at all but the lowest temperatures."]}}